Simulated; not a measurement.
{"formula": "LiMnF4", "space_group": "P2_1/c", "property": "band gap and magnetic moments under pressure", "method": {"name": "r²SCAN+U (U = 1.7 eV on Mn), from cells of slightly less and more volume with the shape and atoms relaxed, at 0 K", "program": "dft", "known_error": "In our tests of r²SCAN on nine mostly stiff crystals without moments, the gap's dE/d ln V was on average 1.0 eV from the measured one and its dE/dP 7 meV per GPa, though a soft crystal's error per GPa can be many times that, and those tests say nothing of a magnet's slopes."}, "notes": ["The remaining notes are on the crystal's structure and ground state.", "In our tests on five chlorides and bromides, the gap in r²SCAN with a U was up to 1.5 eV too narrow. We have tested no fluoride, whose gap may be several eV too narrow.", "r²SCAN+U can choose the wrong magnetic order, or give one to a crystal that really has none."], "caution": "The crystal's structure or ground state is in some doubt; see the notes after the results.", "structure": {"cell": {"a": 5.401, "b": 4.626, "c": 5.716, "beta": 113.51}, "sites": [["Li", "2a", 0, 0, 0], ["Mn", "2d", 0.5, 0, 0.5], ["F", "4e", 0.1735, 0.1852, 0.3575], ["F", "4e", 0.3483, 0.7163, 0.6377]], "relaxed_in": "r²SCAN+U (U = 1.7 eV on Mn)", "starting_structure": "a calculated one from the Open Quantum Materials Database"}, "values": {"gap_slope_with_pressure_meV_per_GPa": -24.9, "gap_slope_with_log_volume_eV": 1.58, "least_direct_gap_slope_with_log_volume_eV": 1.24, "log_moment_slope_with_log_volume": 0.04, "hydrostatic_bulk_modulus_GPa": 63.4}, "ground_state": {"method": "r²SCAN+U", "program": "dft", "energy_above_hull_meV_per_atom": 0, "band_gap_eV": 1.97, "magnetic_order": "ferromagnetic", "kind_of_order_is_decided_in_this_method": false}, "notes_on_the_results": {"notes": ["With 2% less and more volume (steps of 0.02 in ln V), and the shape and atoms relaxed, in the same magnetic order, the pressure changes by +1.35 and −1.19 GPa, which is a bulk modulus of 63.4 GPa. Each 1% of volume changes a by 0.37%, b by 0.37% and c by 0.24%, and the angles too.", "The r²SCAN+U gap changes by −29 meV when squeezed and by +34 meV when stretched, so dE/d ln V is 1.58 eV and dE/dP is −24.9 meV per GPa.", "The least direct gap changes by −22 meV when squeezed and by +28 meV when stretched, so its dE/d ln V is 1.24 eV and its dE/dP is −19.5 meV per GPa.", "The integral of the spin density's size, which is 0.69 μB per atom, changes by −0.09% when squeezed and by +0.08% when stretched, so d ln m/d ln V is 0.04. The net moment doesn't change.", "The remaining notes are on the crystal's structure and ground state.", "The magnetic order is undecided, since the lowest states are too close to rank with confidence.", "The gap depends on the order: in r²SCAN+U and on the same k-points, another state, with opposed spins and no net moment, has a gap that is 0.14 eV wider."]}, "run_times": {"this_property": ["r²SCAN+U relaxation in a fixed cell, 9 runs (12 atoms, 294 k-points, spin-polarised): from 13 s (1 step) to 26 s (4 steps) on 16 vCPUs (AMD EPYC), summing to 3.1 min.", "r²SCAN+U single point with band energies, 3 runs (12 atoms, 294 k-points, bands at 87 k-points, spin-polarised): 13 to 17 s each on 16 vCPUs (AMD EPYC), summing to 45 s.", "Together these used 62 vCPU-minutes."]}}